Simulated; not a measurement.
{"formula": "V3MoO6", "space_group": "R3", "property": "effective masses", "method": {"name": "r²SCAN+U without spin–orbit coupling or phonons, as the bare bands' conductivity masses, averaged over each edge's carriers at 300 K", "program": "Our DFT code and BoltzTraP2 26.3.1"}, "notes": ["A carrier's mass is the harmonic mean over directions.", "The distance to the next band is the least at one k-point, among the states within 0.1 eV of the edge.", "The moments are held in their order, which a real crystal may have lost at 300 K. Another order, even of nearly the same energy, can halve or double a heavy mass.", "These masses can depend strongly on the U, and with the same U two codes differed by a quarter in one of our tests. Real carriers in such a crystal may hop as small polarons, which are left out.", "The remaining notes are on the crystal's structure and ground state.", "The gap in r²SCAN+U may be too narrow, but a U on Mo or W can also open a gap in a crystal that is really a metal.", "r²SCAN+U can choose the wrong magnetic order, or give one to a crystal that really has none.", "In r²SCAN+U, our DFT code puts Mo₂O₃, of which our lists have no measured sample, 0.2 eV per Mo below a mixture of Mo and MoO₂, while VASP, whose U acts on differently defined d orbitals, puts it 0.1 above. So the energy of a reaction in which trivalent Mo changes its valence is unsure by a few tenths of an eV per Mo, which can bear on the energy above the hull."], "caution": "Some of these results are doubtful; see the notes after them.", "values": {"electron_mass_mₑ": 4.9, "electron_masses_by_direction_mₑ": {"in the ab plane": 4.4, "along c": 6.4}, "electron_density_of_states_mass_mₑ": 3.8, "effective_density_of_conduction_states_at_300_K_per_cm3": 1.8e+20, "distance_to_the_next_conduction_band_of_its_spin_eV": 0.53, "hole_mass_mₑ": 3.3, "hole_masses_by_direction_mₑ": {"in the ab plane": 3.0, "along c": 4.1}, "hole_density_of_states_mass_mₑ": 4.4, "effective_density_of_valence_states_at_300_K_per_cm3": 2.3e+20, "distance_to_the_next_valence_band_of_its_spin_eV": 0.0}, "structure": {"cell": {"a": 5.098, "c": 14.123}, "sites": [["V", "3a", 0, 0, 0], ["V", "3a", 0, 0, 0.1992], ["V", "3a", 0, 0, 0.5005], ["Mo", "3a", 0, 0, 0.6973], ["O", "9b", 0.0048, 0.687, 0.5975], ["O", "9b", 0.0143, 0.3066, 0.1011]], "relaxed_in": "r²SCAN+U (U = 1 eV on V and 2.7 eV on Mo)", "starting_structure": "a calculated one from the Materials Project"}, "ground_state": {"method": "r²SCAN+U", "program": "our DFT code", "energy_above_hull_meV_per_atom": 13, "magnetic_order": "antiferromagnetic"}, "notes_on_the_results": {"notes": ["The gap of these bands, 0.82 eV, is well under HSE06's, 1.93, but HSE06 can overstate the gaps of such compounds, so either may be the nearer.", "The magnetic cell is twice as large as the crystal's primitive cell. That folds the bands, so the next band can be the same one, brought from another wavevector."], "on_the_method": {"known_error": "We have no test on magnets or on bands as narrow as its electrons' and holes', whose masses depend strongly on the functional and the U, and whose real carriers often hop as small polarons."}}, "run_times": {"this_property": ["Our DFT code, r²SCAN+U single point with band energies, 5 runs (20 atoms, 256 k-points, spin-polarised): from 20 s (bands at 46 k-points) to 70 s (bands at 320 k-points) on 16 vCPUs (AMD EPYC), summing to 3.5 min.", "BoltzTraP2, band interpolation and Boltzmann transport (20 atoms, 12 bands, 198 irreducible k-points): 9 s on 4 vCPUs (Intel Xeon).", "Together these used 57 vCPU-minutes."]}}